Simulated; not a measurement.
{"formula": "La2AuAl2", "space_group": "C2/m", "property": "relaxed structure and formation energy", "method": {"name": "r²SCAN", "program": "our DFT code", "known_error": "On alloys and other crystals with few anions or none in our tests, it missed measured formation enthalpies by 0.05 eV per atom and volumes by 1.5% on average. Its competing phases and elements may have used any of our builds. Put on one zero, their energies agreed within 0.13 meV per atom in nine of ten, but about one magnetic run in fifty ended in another state."}, "notes": ["A learned potential took the relaxation's first steps, and DFT finished it. No distortion of lower symmetry was looked for, except any that an order of spins or orbitals brings, so the crystal may be unstable against one.", "The values with spin–orbit coupling rest on a further run, with no atom moved. All the others leave it out. In our tests on six compounds, our DFT code and VASP differed by 0.01 eV per atom on average in the coupling's effect on the formation energy.", "The hull is built from a list of measured and predicted phases of these elements, in the same method. Most of those were relaxed by a learned potential and then loosely by DFT, which in a few left the potential's cell as it was.", "In our tests the cohesive energies of 22 transition metals missed by 0.4 eV per atom on average, and a compound carries its elements' errors in proportion.", "The states at the Fermi level are averaged over about 0.1 eV.", "A label such as La1 counts that element's sites, in the structure's order.", "The formation energy is relative to double hcp La, fcc Au and fcc Al.", "Our list of phases has no other structure of this formula, so none was compared."], "values": {"formation_energy_eV_per_atom": -0.63, "energy_above_hull_meV_per_atom": 55, "cohesive_energy_eV_per_atom": 4.32, "band_gap_eV": 0.0, "states_at_fermi_level_per_eV_per_atom": 0.79, "unenhanced_sommerfeld_coefficient_mJ_per_K2_per_mol_of_atoms": 1.85, "density_g_per_cm3": 6.84, "volume_Å3_per_atom": 25.68, "magnetic_order": "none", "formation_energy_with_spin_orbit_eV_per_atom": -0.649, "band_gap_with_spin_orbit_eV": 0.0, "states_at_fermi_level_with_spin_orbit_per_eV_per_atom": 0.78, "dimensions_of_bonding": 3, "is_polar": false, "nearest_neighbours_Å": {"Au–Al": 2.68, "La–Au": 3.23, "La–Al": 3.24}, "neighbours": {"La1": "6 Al at 3.24 to 3.32 Å, 2 Au at 3.45 Å and 6 La at 3.68 to 4.13 Å", "La2": "4 Au (1 at 3.23, 2 at 3.30 and 1 at 3.36 Å), 7 Al at 3.25 to 3.56 Å and 3 La (1 at 3.86 and 2 at 3.91 Å)", "Au": "4 Al (3 at 2.68 and 1 at 2.91 Å) and 6 La at 3.23 to 3.45 Å", "Al1": "3 Au (2 at 2.68 and 1 at 2.91 Å), 1 Al at 2.76 Å and 6 La at 3.25 to 3.56 Å", "Al2": "1 Au at 2.68 Å, 1 Al at 2.69 Å (Au–Al–Al 117°) and 7 La at 3.24 to 3.32 Å"}, "lowest_mixture_of_other_formulas": [{"formula": "LaAl2", "space_group": "Fd-3m", "share_of_atoms": 0.6, "formation_energy_eV_per_atom": -0.541, "structure_is_from": "the Materials Project"}, {"formula": "LaAu", "space_group": "Cmcm", "share_of_atoms": 0.4, "formation_energy_eV_per_atom": -0.9, "structure_is_from": "the Materials Project"}], "energy_above_that_mixture_meV_per_atom": 55}, "structure": {"cell": {"a": 11.041, "b": 4.71, "c": 11.217, "beta": 118.29}, "sites": [["La", "4i", 0.0793, 0, 0.3883], ["La", "4i", 0.3167, 0, 0.8258], ["Au", "4i", 0.3805, 0, 0.1503], ["Al", "4i", 0.0913, 0, 0.9482], ["Al", "4i", 0.3774, 0, 0.3875]], "relaxed_in": "r²SCAN", "before_relaxation": {"source": "a calculated one from the Alexandria database", "space_group": "C2/m", "cell": {"a": 11.032, "b": 4.718, "c": 11.149, "beta": 118.11}, "sites": [["La", "4i", 0.0789, 0, 0.3891], ["La", "4i", 0.3185, 0, 0.8228], ["Au", "4i", 0.3765, 0, 0.1489], ["Al", "4i", 0.0913, 0, 0.9487], ["Al", "4i", 0.3759, 0, 0.3888]]}}, "notes_on_the_results": {"notes": ["No lower state came from starting with parallel or opposed spins."]}, "run_times": {"relaxation_and_ground_state": ["The learned potential PET-MAD, first guess at the structure, which DFT may not use (10 atoms): 18 s on 4 vCPUs (Intel Xeon).", "Our DFT code, r²SCAN single point, 4 runs (10 atoms): from 13 s (128 k-points, light settings) to 37 s (40 k-points, spin-polarised) on 4 vCPUs (AMD EPYC), summing to 81 s.", "Our DFT code, r²SCAN single point, 14 runs: from 10 s (10 atoms, 128 k-points, spin-polarised, light settings) to 34 s (20 atoms, 96 k-points, spin-polarised, light settings) on 16 vCPUs (AMD EPYC), summing to 5.2 min.", "Our DFT code, r²SCAN relaxation (10 atoms, 192 k-points, 8 steps): 21 s on 16 vCPUs (AMD EPYC).", "Our DFT code, r²SCAN single point with band energies (10 atoms, 196 k-points, bands at 278 k-points): 16 s on 16 vCPUs (AMD EPYC).", "Our DFT code, r²SCAN single point with density of states (10 atoms, 100 k-points, 800-point k-mesh for the density of states): 13 s on 16 vCPUs (AMD EPYC).", "Our DFT code, r²SCAN+SOC single point with density of states (10 atoms, 100 k-points, 800-point k-mesh for the density of states): 51 s on 16 vCPUs (AMD EPYC).", "Together these used 1.9 vCPU-hours."]}}